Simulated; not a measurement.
{"material": "amorphous Si₀.₇Zr₀.₃O₂ on monolayer MoS₂", "family": "amorphous insulators on monolayer channels", "design": {"channel": "MoS2", "host": "Si", "guest": "Zr", "share": 0.3, "nitrogen": 0}, "what": "one periodic stack of amorphous Si₀.₇Zr₀.₃O₂ and monolayer MoS₂, with two interfaces", "formula": "Mo12Zr12H8O84S24Si28", "method": "A stack is periodic, with one perfect trigonal prismatic sheet of 12 formula units between the two faces of a film of the insulator. The film was melted and quenched alone by the learned potential PET-MAD, with every mass set to 25 u, and four hydrogens on each face, which extra anions balance (two H₂O in an oxide). Restraints kept it within 21 Å, the anions apart, and each hydrogen on an anion near its face. That potential, with D3's dispersion, laid the sheet on the film and set the stack's height. Then r²SCAN+rVV10 relaxed its atoms for up to about eight steps at Γ, and r²SCAN at one other k-point lined up the sheet and the film's middle by the potentials at their atoms. The insulator's edges are medians over 6 cells of the glass alone, which PET-MAD quenched and r²SCAN relaxed. They are from PBE0 with 1/ε∞ of exact exchange, in one snapshot of PET-MAD's zero-point and 300 K vibrations. The sheet is cut from the 2H crystal, as r²SCAN+rVV10 relaxes that. Its edges are the free sheet's in HSE06, each moved as spin–orbit coupling moves r²SCAN's. The code is our DFT code, but for the crystal, the spin–orbit shifts and the glass's ε∞, which are VASP's.", "check_against_measurements": {"summary": "This method failed its check, against 20 barriers for holes by photoemission on MoS₂ and WS₂ of one or more layers. A change of insulator was 1.31 eV off (root mean square), where 0.5 was allowed and predicting no change gives 1.28. The values were 1.0 eV off, and the worst, one each of TiO₂ and ZnO, 2.5 eV. Three changes of channel on silica were 0.95 eV off, against 0.57. Six conduction edges by internal photoemission were from 0.4 eV too low to 1.4 eV too high. These figures are from before hydrogen was tethered to the anions in the melt. The channel's gap, which the barrier for electrons subtracts, is unchecked, as are the density, the permittivity and the bonds.", "properties": {}}, "caveats": ["The barriers rest on the dipoles of the film's faces, which the potential and the assumed amount of hydrogen set, and the standard errors leave that out. The potential feels no long-range field, and nothing keeps a film unpolarised. So a stack's barriers are for the film's middle, between faces whose own can differ by 2 eV. An insulator that is grown on a sheet may meet it quite differently, and its screening of the sheet's gap isn't included.", "A stack has a gap if r²SCAN gives it over 0.3 eV at its one k-point. The others are averaged in, and the mean is unsound if they are the majority.", "By our own rule, a cell is partly crystallised if its cations' strongest Bragg peak is over half a perfect crystal's. Glassy ones have 0.15 to 0.4 of it, and some lie between.", "The hybrid's gaps of these glasses can miss those of real films by about 2 eV either way. Silica's is 9.9 eV against a measured 8.9 (Afanas'ev and Stesmans, 2000).", "The quick quench leaves defects in some films, such as molecules of water, or silicon with under four anions."], "against_photoemission": "This very pair wasn't compared. In the check's SiO₂ on monolayer MoS₂, the insulator's conduction edge over the channel's valence edge is 1.41 eV above one group's measured value. In the check's SiO₂ on multilayer MoS₂, the insulator's conduction edge over the channel's valence edge is 0.97 eV above one group's measured value. This design may miss by another amount.", "this_stack": {"electron_barrier_ev": 2.584, "hole_barrier_ev": 3.52, "r2scan_gap_at_one_k_point_ev": 2.142}, "mean_of_all_stacks": {"electron_barrier_ev": 2.705, "hole_barrier_ev": 3.397, "percent_with_a_gap": 100.0}, "partly_crystallised": false, "strongest_bragg_peak_of_the_cations": 0.212, "closest_pair_across_without_hydrogen": {"atoms": "S–O", "angstrom": 3.02}, "hydrogens_on_no_anion": 0, "oxygens_with_two_or_more_hydrogens": 1, "silicons_with_under_four_anions": 0, "quench_ps": 13.8, "structure_from_learned_potential": {"lattice_angstrom": [[11.0, 0.0, 0.0], [-5.5, 9.526, 0.0], [0.0, 0.0, 26.54]], "sites_fractional": [["Mo", 0.1697, 0.6653, 0.0602], ["S", 0.8377, 0.3329, 0.0023], ["S", 0.8378, 0.3342, 0.1196], ["Mo", 0.3379, 0.0011, 0.0603], ["S", 0.0036, 0.6658, 0.0017], ["S", 0.0042, 0.6669, 0.119], ["Mo", 0.1709, 0.1659, 0.0613], ["S", 0.8372, 0.8333, 0.0021], ["S", 0.8387, 0.8335, 0.1191], ["Mo", 0.3371, 0.4994, 0.0616], ["S", 0.0054, 0.1678, 0.0026], ["S", 0.0041, 0.1671, 0.1196], ["Mo", 0.5041, 0.8332, 0.061], ["S", 0.1711, 0.4987, 0.0023], ["S", 0.1701, 0.5005, 0.1198], ["Mo", 0.5055, 0.3327, 0.0617], ["S", 0.1712, 0.0007, 0.002], ["S", 0.1706, 0.9989, 0.1192], ["Mo", 0.671, 0.6658, 0.0609], ["S", 0.3398, 0.3331, 0.0041], ["S", 0.3376, 0.3327, 0.1202], ["Mo", 0.8377, 0.0003, 0.0609], ["S", 0.5035, 0.6659, 0.003], ["S", 0.5049, 0.6662, 0.1197], ["Mo", 0.6708, 0.167, 0.0611], ["S", 0.3379, 0.8333, 0.0019], ["S", 0.3351, 0.8341, 0.1182], ["Mo", 0.8377, 0.4997, 0.0607], ["S", 0.5055, 0.1678, 0.0024], ["S", 0.5039, 0.1657, 0.1197], ["Mo", 0.0046, 0.8329, 0.0602], ["S", 0.6703, 0.499, 0.0025], ["S", 0.6724, 0.5005, 0.1197], ["Mo", 0.0042, 0.3338, 0.0611], ["S", 0.6705, 0.0003, 0.0026], ["S", 0.6713, 0.0008, 0.1196], ["O", 0.8589, 0.8125, 0.2916], ["O", 0.078, 0.0734, 0.6843], ["O", 0.8823, 0.5444, 0.7546], ["Si", 0.1095, 0.1748, 0.634], ["O", 0.3322, 0.6475, 0.7241], ["Si", 0.9801, 0.6876, 0.7833], ["O", 0.9973, 0.7679, 0.6533], ["O", 0.0296, 0.1619, 0.4344], ["O", 0.692, 0.0481, 0.4383], ["Si", 0.0608, 0.5266, 0.8515], ["O", 0.2634, 0.2389, 0.3745], ["O", 0.8888, 0.0614, 0.7695], ["O", 0.1218, 0.5622, 0.2652], ["O", 0.4408, 0.7909, 0.8287], ["O", 0.5221, 0.5266, 0.6297], ["O", 0.2748, 0.3006, 0.6367], ["Si", 0.4731, 0.8643, 0.2706], ["O", 0.4264, 0.58, 0.3621], ["Si", 0.1974, 0.2508, 0.4299], ["Si", 0.6164, 0.9949, 0.6362], ["Si", 0.1359, 0.4411, 0.2944], ["Si", 0.2745, 0.7724, 0.4568], ["Si", 0.8311, 0.4358, 0.5565], ["O", 0.2891, 0.0169, 0.3402], ["Zr", 0.1433, 0.0215, 0.5249], ["O", 0.7018, 0.1486, 0.8153], ["O", 0.3059, 0.674, 0.4217], ["Zr", 0.1062, 0.1732, 0.758], ["O", 0.6807, 0.9424, 0.5934], ["O", 0.1449, 0.5431, 0.7966], ["Zr", 0.5031, 0.3095, 0.4926], ["Si", 0.6947, 0.607, 0.4151], ["O", 0.1087, 0.6305, 0.598], ["O", 0.144, 0.7844, 0.7645], ["O", 0.0134, 0.2485, 0.6389], ["Si", 0.4083, 0.9802, 0.327], ["O", 0.5339, 0.8824, 0.6811], ["O", 0.0852, 0.8387, 0.558], ["O", 0.5481, 0.1915, 0.4502], ["O", 0.5211, 0.0363, 0.3712], ["O", 0.9548, 0.3697, 0.866], ["Zr", 0.7386, 0.648, 0.6417], ["O", 0.745, 0.1278, 0.6634], ["O", 0.2348, 0.0836, 0.7642], ["Si", 0.0226, 0.7142, 0.5982], ["O", 0.5008, 0.2674, 0.6215], ["O", 0.9683, 0.4897, 0.5196], ["O", 0.3787, 0.5334, 0.8017], ["O", 0.5782, 0.6118, 0.2669], ["O", 0.8242, 0.0288, 0.8915], ["O", 0.2696, 0.1987, 0.4726], ["Si", 0.4131, 0.1035, 0.6029], ["O", 0.0836, 0.0986, 0.5798], ["Si", 0.0065, 0.7964, 0.4254], ["O", 0.2576, 0.4182, 0.4354], ["O", 0.8079, 0.9439, 0.5093], ["O", 0.6497, 0.5598, 0.3556], ["O", 0.4205, 0.3927, 0.5524], ["Si", 0.9694, 0.932, 0.3287], ["O", 0.1857, 0.3683, 0.7362], ["O", 0.4435, 0.0284, 0.7677], ["O", 0.5834, 0.4846, 0.4516], ["O", 0.6411, 0.7435, 0.8094], ["O", 0.1016, 0.0675, 0.3031], ["O", 0.7617, 0.7599, 0.5808], ["O", 0.1503, 0.4723, 0.3554], ["Si", 0.5481, 0.0522, 0.4314], ["O", 0.6061, 0.8649, 0.2946], ["Zr", 0.6851, 0.7657, 0.3305], ["O", 0.7035, 0.7628, 0.4131], ["O", 0.14, 0.7778, 0.4356], ["O", 0.372, 0.6714, 0.6249], ["Si", 0.7957, 0.4218, 0.7139], ["O", 0.4132, 0.924, 0.4599], ["Si", 0.3727, 0.7504, 0.6758], ["Si", 0.4875, 0.6719, 0.8345], ["O", 0.2797, 0.0368, 0.6402], ["Si", 0.1265, 0.57, 0.5436], ["O", 0.2699, 0.3628, 0.9017], ["Zr", 0.1705, 0.9128, 0.6947], ["Zr", 0.4439, 0.4505, 0.3115], ["O", 0.669, 0.2842, 0.7401], ["O", 0.1919, 0.6394, 0.8851], ["Zr", 0.2649, 0.7886, 0.8302], ["Zr", 0.4025, 0.5765, 0.5683], ["O", 0.8614, 0.9713, 0.3576], ["Si", 0.7016, 0.847, 0.5517], ["O", 0.8608, 0.584, 0.5856], ["Zr", 0.8359, 0.9907, 0.437], ["O", 0.4934, 0.2265, 0.8177], ["O", 0.8571, 0.6489, 0.4289], ["O", 0.7306, 0.482, 0.6748], ["O", 0.9243, 0.7978, 0.7794], ["O", 0.3871, 0.253, 0.2923], ["O", 0.4909, 0.0233, 0.2718], ["Si", 0.2588, 0.5192, 0.7631], ["Si", 0.2598, 0.1425, 0.3263], ["O", 0.5098, 0.0346, 0.6083], ["O", 0.7362, 0.7718, 0.694], ["Si", 0.4301, 0.3623, 0.6127], ["O", 0.3468, 0.8103, 0.3144], ["Si", 0.8814, 0.2723, 0.6454], ["Zr", 0.8852, 0.1691, 0.8404], ["O", 0.5461, 0.7326, 0.5297], ["O", 0.2756, 0.4326, 0.2792], ["O", 0.237, 0.7082, 0.5127], ["O", 0.8422, 0.3271, 0.595], ["O", 0.4282, 0.7746, 0.2191], ["O", 0.6801, 0.3699, 0.5318], ["O", 0.2009, 0.4776, 0.5491], ["Zr", 0.7826, 0.8494, 0.7603], ["Si", 0.593, 0.1759, 0.7852], ["O", 0.999, 0.6366, 0.8393], ["Si", 0.3502, 0.0809, 0.8024], ["O", 0.9962, 0.2942, 0.2808], ["O", 0.0246, 0.8612, 0.3694], ["O", 0.2691, 0.8139, 0.6765], ["O", 0.3588, 0.1047, 0.5456], ["O", 0.0889, 0.2201, 0.8279], ["O", 0.9093, 0.3836, 0.6904], ["O", 0.4903, 0.6235, 0.8912], ["O", 0.2796, 0.9717, 0.8483], ["Si", 0.2838, 0.5374, 0.3931], ["O", 0.0132, 0.9147, 0.4643], ["H", 0.1791, 0.6544, 0.2797], ["H", 0.5419, 0.6461, 0.2407], ["H", 0.0014, 0.2108, 0.2869], ["H", 0.4552, 0.8269, 0.188], ["H", 0.8379, 0.9732, 0.9162], ["H", 0.2088, 0.3199, 0.8723], ["H", 0.3097, 0.3037, 0.9079], ["H", 0.4082, 0.5305, 0.8985]]}, "structure_after_r2scan": {"lattice_angstrom": [[11.0, 0.0, 0.0], [-5.5, 9.526, 0.0], [0.0, 0.0, 26.54]], "sites_fractional": [["Mo", 0.1342, 0.6044, 0.0647], ["S", 0.8026, 0.2723, 0.0062], ["S", 0.8019, 0.272, 0.124], ["Mo", 0.3022, 0.9396, 0.0649], ["S", 0.9681, 0.6048, 0.0059], ["S", 0.9686, 0.6053, 0.1238], ["Mo", 0.1351, 0.1047, 0.0656], ["S", 0.8016, 0.7715, 0.0061], ["S", 0.8026, 0.7725, 0.1239], ["Mo", 0.3015, 0.4388, 0.0657], ["S", 0.9702, 0.1065, 0.0064], ["S", 0.9683, 0.1052, 0.1242], ["Mo", 0.4689, 0.7718, 0.065], ["S", 0.1351, 0.4381, 0.0063], ["S", 0.1347, 0.439, 0.1244], ["Mo", 0.4698, 0.2721, 0.0658], ["S", 0.1354, 0.9391, 0.0062], ["S", 0.1352, 0.938, 0.1241], ["Mo", 0.6352, 0.6052, 0.0653], ["S", 0.3027, 0.2713, 0.0078], ["S", 0.3022, 0.2719, 0.1246], ["Mo", 0.8025, 0.9389, 0.0648], ["S", 0.4678, 0.6041, 0.0068], ["S", 0.469, 0.6056, 0.1243], ["Mo", 0.6356, 0.1054, 0.0649], ["S", 0.3021, 0.7722, 0.0061], ["S", 0.3002, 0.7714, 0.1226], ["Mo", 0.802, 0.4388, 0.0651], ["S", 0.4692, 0.1063, 0.0062], ["S", 0.4693, 0.1049, 0.1242], ["Mo", 0.9688, 0.7719, 0.0649], ["S", 0.635, 0.4385, 0.0064], ["S", 0.6363, 0.4393, 0.1244], ["Mo", 0.969, 0.2724, 0.0653], ["S", 0.6353, 0.9383, 0.006], ["S", 0.6361, 0.9389, 0.1236], ["O", 0.8719, 0.8343, 0.29], ["O", 0.0878, 0.0879, 0.6838], ["O", 0.8953, 0.5616, 0.7525], ["Si", 0.1194, 0.189, 0.6335], ["O", 0.3413, 0.6632, 0.7229], ["Si", 0.9912, 0.7056, 0.7809], ["O", 0.009, 0.7863, 0.6496], ["O", 0.0412, 0.1851, 0.4349], ["O", 0.7047, 0.0689, 0.4385], ["Si", 0.0689, 0.5425, 0.8504], ["O", 0.2729, 0.2578, 0.3744], ["O", 0.9029, 0.0812, 0.7682], ["O", 0.1488, 0.5858, 0.2616], ["O", 0.4479, 0.8078, 0.8253], ["O", 0.5315, 0.5427, 0.629], ["O", 0.2845, 0.3149, 0.6361], ["Si", 0.4802, 0.8782, 0.2715], ["O", 0.4381, 0.597, 0.3602], ["Si", 0.2089, 0.2731, 0.4294], ["Si", 0.6249, 0.0092, 0.6351], ["Si", 0.1538, 0.458, 0.2901], ["Si", 0.2852, 0.7877, 0.4552], ["Si", 0.8423, 0.4508, 0.5548], ["O", 0.3009, 0.0366, 0.342], ["Zr", 0.1544, 0.0407, 0.523], ["O", 0.7148, 0.1664, 0.8118], ["O", 0.3076, 0.6933, 0.415], ["Zr", 0.1202, 0.1921, 0.7584], ["O", 0.6873, 0.9514, 0.5935], ["O", 0.1537, 0.5591, 0.7956], ["Zr", 0.5139, 0.3269, 0.4915], ["Si", 0.7066, 0.6268, 0.4149], ["O", 0.1213, 0.648, 0.5951], ["O", 0.1558, 0.8032, 0.7633], ["O", 0.0226, 0.2617, 0.6377], ["Si", 0.4163, 0.9955, 0.3275], ["O", 0.5416, 0.8996, 0.6806], ["O", 0.0983, 0.8559, 0.5543], ["O", 0.5529, 0.2049, 0.4491], ["O", 0.5293, 0.0466, 0.3715], ["O", 0.9606, 0.3856, 0.8641], ["Zr", 0.7503, 0.6647, 0.6384], ["O", 0.7545, 0.1426, 0.6617], ["O", 0.2474, 0.1013, 0.7631], ["Si", 0.0355, 0.7318, 0.5949], ["O", 0.5112, 0.2839, 0.6204], ["O", 0.9785, 0.5011, 0.5176], ["O", 0.3872, 0.5496, 0.8011], ["O", 0.5945, 0.6339, 0.266], ["O", 0.8341, 0.0387, 0.8876], ["O", 0.2806, 0.22, 0.472], ["Si", 0.4235, 0.1199, 0.6017], ["O", 0.0941, 0.1121, 0.5792], ["Si", 0.0169, 0.8166, 0.425], ["O", 0.2686, 0.441, 0.434], ["O", 0.8171, 0.9632, 0.509], ["O", 0.6644, 0.5804, 0.3553], ["O", 0.4315, 0.409, 0.5515], ["Si", 0.9826, 0.9503, 0.3279], ["O", 0.1948, 0.3852, 0.735], ["O", 0.4566, 0.0479, 0.7648], ["O", 0.5945, 0.5033, 0.4511], ["O", 0.6488, 0.7628, 0.8022], ["O", 0.1152, 0.0863, 0.3027], ["O", 0.766, 0.7678, 0.576], ["O", 0.1615, 0.4832, 0.3514], ["Si", 0.558, 0.0669, 0.4314], ["O", 0.6148, 0.8827, 0.2959], ["Zr", 0.6983, 0.785, 0.3295], ["O", 0.7145, 0.7818, 0.4128], ["O", 0.1525, 0.8039, 0.4389], ["O", 0.3834, 0.6896, 0.6237], ["Si", 0.8087, 0.4399, 0.7115], ["O", 0.4267, 0.9364, 0.4606], ["Si", 0.3811, 0.7667, 0.6749], ["Si", 0.4997, 0.6925, 0.831], ["O", 0.2901, 0.0525, 0.639], ["Si", 0.1363, 0.5797, 0.5419], ["O", 0.2805, 0.4004, 0.9047], ["Zr", 0.1787, 0.929, 0.6933], ["Zr", 0.4618, 0.4698, 0.3098], ["O", 0.6799, 0.3037, 0.7373], ["O", 0.199, 0.654, 0.8845], ["Zr", 0.2717, 0.804, 0.8304], ["Zr", 0.4123, 0.593, 0.5673], ["O", 0.8761, 0.9894, 0.3579], ["Si", 0.7075, 0.8605, 0.5497], ["O", 0.8737, 0.6013, 0.5825], ["Zr", 0.8492, 0.0117, 0.4369], ["O", 0.5077, 0.2449, 0.8156], ["O", 0.8688, 0.6683, 0.4294], ["O", 0.7455, 0.5009, 0.6718], ["O", 0.9349, 0.8152, 0.7748], ["O", 0.4016, 0.2702, 0.293], ["O", 0.4983, 0.0373, 0.2723], ["Si", 0.2678, 0.5359, 0.7622], ["Si", 0.2724, 0.1619, 0.3268], ["O", 0.5203, 0.0505, 0.6062], ["O", 0.7529, 0.7955, 0.6885], ["Si", 0.4398, 0.3785, 0.6119], ["O", 0.3514, 0.8252, 0.3144], ["Si", 0.8915, 0.287, 0.6441], ["Zr", 0.8953, 0.1852, 0.8393], ["O", 0.5522, 0.7486, 0.5271], ["O", 0.2938, 0.4489, 0.2766], ["O", 0.2503, 0.7119, 0.5094], ["O", 0.8528, 0.3429, 0.5938], ["O", 0.444, 0.7859, 0.2211], ["O", 0.6903, 0.3847, 0.5307], ["O", 0.2083, 0.4858, 0.5507], ["Zr", 0.7955, 0.871, 0.7554], ["Si", 0.6057, 0.1947, 0.7824], ["O", 0.0102, 0.6553, 0.8371], ["Si", 0.3644, 0.0992, 0.8007], ["O", 0.0139, 0.3152, 0.2734], ["O", 0.0359, 0.8759, 0.3681], ["O", 0.2755, 0.828, 0.675], ["O", 0.3688, 0.1223, 0.5444], ["O", 0.1012, 0.2394, 0.8275], ["O", 0.9212, 0.3992, 0.6888], ["O", 0.5156, 0.6554, 0.8882], ["O", 0.294, 0.9906, 0.8467], ["Si", 0.2935, 0.5553, 0.3897], ["O", 0.0201, 0.9369, 0.4621], ["H", 0.1952, 0.6733, 0.2803], ["H", 0.5578, 0.667, 0.2394], ["H", 0.0149, 0.2291, 0.2785], ["H", 0.3505, 0.7451, 0.2067], ["H", 0.7774, 0.9703, 0.9123], ["H", 0.2229, 0.3462, 0.8759], ["H", 0.2932, 0.3348, 0.925], ["H", 0.4348, 0.5657, 0.8987]]}, "definitions": "The barrier for holes is the channel's valence edge less the insulator's, and that for electrons is the insulator's conduction edge less the channel's. By our own rule, the glass's valence edge passes over one filled level for every 20 anions, which in oxides usually puts it 0.2 to 0.7 eV under the highest, and with nitrogen can put it further. Its conduction edge passes over up to as many empty levels that are spread over fewer than ten atoms.", "run_times": ["r²SCAN and HSE06 on the channel in our DFT code, 2 runs (3 to 12 atoms): 8 to 30 s each on 16 vCPUs (AMD EPYC, Intel Xeon).", "melt, quench and vibrations of the glass with PET-MAD, 6 runs (111 atoms): 1,100 to 2,789 s each on 4 vCPUs (AMD EPYC, Intel Xeon).", "r²SCAN relaxation of the glass in our DFT code, 6 runs (111 atoms): 137 to 367 s each on 16 vCPUs (AMD EPYC, Intel Xeon).", "levels of the glass in our DFT code, once with HSE06 and twice with dielectric-dependent PBE0, 6 runs (111 atoms): 236 to 490 s each on 16 vCPUs (AMD EPYC, Intel Xeon).", "melt and quench of the film with PET-MAD, 16 runs (132 atoms): 725 to 1,643 s each on 4 vCPUs (AMD EPYC, Intel Xeon).", "relaxation of the sheet on the film with PET-MAD and D3, 16 runs (168 atoms): 582 to 965 s each on 4 vCPUs (AMD EPYC).", "r²SCAN+rVV10 relaxation of the stack in our DFT code, 16 runs (168 atoms): 53 to 144 s each on 16 vCPUs (AMD EPYC, Intel Xeon)."]}